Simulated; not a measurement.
{"series": "Reduction of Ge(IV) with n × fluoride, at a net charge of −1, to Ge(II), with a proton for each electron", "what_changes": "the number of ligands, n", "about": "These values are gathered from the members' own records, and the series may have further members that aren't given here. A pair of members is compared in the methods that have both. The methods disagree on it if two put it in opposite orders, each by more than any stated margin, and it's otherwise too close to tell if one is within that margin. Signs are counted likewise. A percentage is null where the mean size is within the margin. Agreement between methods doesn't show that they're right.", "quantities": [{"quantity": "standard potential against the hydrogen electrode, in V, with 12 outer waters", "methods_and_checks": ["Single points in def2-TZVPD and SMD water, with any CCSD(T) in a local approximation (DLPNO) and near its basis limit, on B3LYP-D4's structures and vibrations of the lowest forms that a learned potential proposed, at 25 °C. Any CCSD(T) has ωB97M-V's outer waters. All methods share their arrangements, which scatter by about 6 kJ/mol a solute, so small differences between members may be chance. Against 76 potentials that were measured, or follow from measured constants, ωB97M-V's values with 12 outer waters were 0.20 V off on average (34% of their mean size), with a mean error of +0.12. The other methods' average misses were: PBE0-D3(BJ) 0.19, r²SCAN-D4 0.31, CCSD(T) 0.08 (on 12). Between like-charged cases that differ only in the ion or the ligand, the 104 changes were off by 35% of their measured mean size, and 96% of the 83 of 0.2 V or more had the right sign. Within one oxidation state, the 46 changes were off by 14% of their measured mean size, and 100% of the 35 of 0.2 V or more had the right sign. The check of ωB97M-V, whose marks were 0.3 V, 50% and 85%, was passed."], "members": [{"member": "n = 1", "note": "[GeF(OH)₄]⁻ + 2 H⁺ + 2 e⁻ ⇌ [GeF(OH)₂]⁻ + 2 H₂O.", "ωB97M-V": -0.18, "PBE0-D3(BJ)": -0.11, "r²SCAN-D4": -0.25, "CCSD(T)": -0.13}, {"member": "n = 2", "note": "[GeF₂(OH)₃]⁻ + 2 H⁺ + 2 e⁻ ⇌ [GeF₂(OH)]⁻ + 2 H₂O.", "ωB97M-V": -0.21, "PBE0-D3(BJ)": -0.13, "r²SCAN-D4": -0.26, "CCSD(T)": -0.16}, {"member": "n = 3", "note": "[GeF₃(OH)₂]⁻ + 2 H⁺ + 2 e⁻ ⇌ [GeF₃]⁻ + 2 H₂O.", "ωB97M-V": -0.13, "PBE0-D3(BJ)": -0.09, "r²SCAN-D4": -0.25, "CCSD(T)": -0.09}], "agreement": {"margin": 0.05, "all methods": {"on_each_member's_sign": {"agree": 3, "disagree": 0}, "on_each_pair's_order": {"agree": 0, "disagree": 0, "too_close_to_tell": 3}}, "PBE0-D3(BJ) against ωB97M-V": {"on_each_member's_sign": {"agree": 3, "disagree": 0}, "on_each_pair's_order": {"agree": 0, "disagree": 0, "too_close_to_tell": 3}, "mean_difference": 0.0633, "mean_absolute_difference_as_percent_of_the_mean_size": 36.5, "mean_absolute_difference_in_changes_between_members_as_percent_of_their_mean_size": 50.0}, "r²SCAN-D4 against ωB97M-V": {"on_each_member's_sign": {"agree": 3, "disagree": 0}, "on_each_pair's_order": {"agree": 0, "disagree": 0, "too_close_to_tell": 3}, "mean_difference": -0.08, "mean_absolute_difference_as_percent_of_the_mean_size": 46.2, "mean_absolute_difference_in_changes_between_members_as_percent_of_their_mean_size": 87.5}, "CCSD(T) against ωB97M-V": {"on_each_member's_sign": {"agree": 3, "disagree": 0}, "on_each_pair's_order": {"agree": 1, "disagree": 0, "too_close_to_tell": 2}, "mean_difference": 0.0467, "mean_absolute_difference_as_percent_of_the_mean_size": 26.9, "mean_absolute_difference_in_changes_between_members_as_percent_of_their_mean_size": 12.5}}}, {"quantity": "standard potential against the hydrogen electrode, in V, with no outer waters", "methods_and_checks": ["Single points in def2-TZVPD and SMD water, with any CCSD(T) in a local approximation (DLPNO) and near its basis limit, on B3LYP-D4's structures and vibrations of the lowest forms that a learned potential proposed, at 25 °C. Each species' form was chosen by ωB97M-V, allowing for outer waters, and so needn't be its lowest without them, or in another method. Against 76 potentials that were measured, or follow from measured constants, ωB97M-V's values with no outer waters were 0.47 V off on average (83% of their mean size), with a mean error of +0.43. The other methods' average misses were: PBE0-D3(BJ) 0.36, r²SCAN-D4 0.27, LC-ωPBE-D3(BJ) 0.44, CCSD(T) 0.29 (on 12). Between like-charged cases that differ only in the ion or the ligand, the 104 changes were off by 29% of their measured mean size, and 99% of the 83 of 0.2 V or more had the right sign. Within one oxidation state, the 46 changes were off by 18% of their measured mean size, and 100% of the 35 of 0.2 V or more had the right sign. The check of ωB97M-V, whose marks were 0.3 V, 50% and 85%, was missed."], "members": [{"member": "n = 1", "note": "[GeF(OH)₄]⁻ + 2 H⁺ + 2 e⁻ ⇌ [GeF(OH)₂]⁻ + 2 H₂O.", "ωB97M-V": -0.13, "PBE0-D3(BJ)": -0.12, "r²SCAN-D4": -0.25, "LC-ωPBE-D3(BJ)": -0.21, "CCSD(T)": -0.08}, {"member": "n = 2", "note": "[GeF₂(OH)₃]⁻ + 2 H⁺ + 2 e⁻ ⇌ [GeF₂(OH)]⁻ + 2 H₂O.", "ωB97M-V": -0.14, "PBE0-D3(BJ)": -0.13, "r²SCAN-D4": -0.26, "LC-ωPBE-D3(BJ)": -0.23, "CCSD(T)": -0.09}, {"member": "n = 3", "note": "[GeF₃(OH)₂]⁻ + 2 H⁺ + 2 e⁻ ⇌ [GeF₃]⁻ + 2 H₂O.", "ωB97M-V": -0.05, "PBE0-D3(BJ)": -0.05, "r²SCAN-D4": -0.2, "LC-ωPBE-D3(BJ)": -0.14, "CCSD(T)": -0.01}], "agreement": {"margin": 0.05, "all methods": {"on_each_member's_sign": {"agree": 2, "disagree": 0, "too_close_to_tell": 1}, "on_each_pair's_order": {"agree": 1, "disagree": 0, "too_close_to_tell": 2}}, "PBE0-D3(BJ) against ωB97M-V": {"on_each_member's_sign": {"agree": 2, "disagree": 0, "too_close_to_tell": 1}, "on_each_pair's_order": {"agree": 2, "disagree": 0, "too_close_to_tell": 1}, "mean_difference": 0.00667, "mean_absolute_difference_as_percent_of_the_mean_size": 6.3, "mean_absolute_difference_in_changes_between_members_as_percent_of_their_mean_size": 11.1}, "r²SCAN-D4 against ωB97M-V": {"on_each_member's_sign": {"agree": 2, "disagree": 0, "too_close_to_tell": 1}, "on_each_pair's_order": {"agree": 1, "disagree": 0, "too_close_to_tell": 2}, "mean_difference": -0.13, "mean_absolute_difference_as_percent_of_the_mean_size": 121.9, "mean_absolute_difference_in_changes_between_members_as_percent_of_their_mean_size": 33.3}, "LC-ωPBE-D3(BJ) against ωB97M-V": {"on_each_member's_sign": {"agree": 2, "disagree": 0, "too_close_to_tell": 1}, "on_each_pair's_order": {"agree": 2, "disagree": 0, "too_close_to_tell": 1}, "mean_difference": -0.0867, "mean_absolute_difference_as_percent_of_the_mean_size": 81.2, "mean_absolute_difference_in_changes_between_members_as_percent_of_their_mean_size": 11.1}, "CCSD(T) against ωB97M-V": {"on_each_member's_sign": {"agree": 2, "disagree": 0, "too_close_to_tell": 1}, "on_each_pair's_order": {"agree": 2, "disagree": 0, "too_close_to_tell": 1}, "mean_difference": 0.0467, "mean_absolute_difference_as_percent_of_the_mean_size": 43.8, "mean_absolute_difference_in_changes_between_members_as_percent_of_their_mean_size": 11.1}}}]}